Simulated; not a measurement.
{"formula": "NiTe2", "space_group": "P-3m1", "property": "sound speeds, the Debye temperature, and rough estimates of the thermal conductivity", "method": {"name": "Christoffel's equation for sound, starting from the crystal as relaxed in PBE+D3", "program": "dft", "run_in": "PBE+D3", "by_quantity": ["Debye temperature, longitudinal speed of sound, transverse speed of sound: PBE+D3, from the elastic constants"], "in_general": "The elastic constants, from strained cells in the ground state's own method, give the speeds and the Debye temperature. Cahill's model gives the conductivity of a glass, and Slack's formula a rough one for the crystal, with no scattering calculated and the anharmonicity guessed from Poisson's ratio. In our test on 51 measured crystals, with r²SCAN's elastic constants, Slack's was typically off by a factor of 2.6, either way. The ground state's own program gives the stresses. Our own scripts fit the elastic constants to them, and apply the published formulas."}, "caution": "Some of these results are doubtful; see the notes after them.", "structure": {"cell": {"a": 3.846, "c": 5.106}, "sites": [["Ni", "1a", 0, 0, 0], ["Te", "2d", "1/3", "2/3", 0.2559]], "relaxed_in": "PBE+D3", "starting_structure": "a measured one from the Crystallography Open Database"}, "values": {"longitudinal_sound_speed_of_a_polycrystal_in_km/s": 3.83, "shear_sound_speed_of_a_polycrystal_in_km/s": 2.11, "Debye_mean_of_the_sound_speeds_in_km/s": 2.31, "highest_sound_speed_in_any_direction_in_km/s": 4.36, "lowest_sound_speed_in_any_direction_in_km/s": 1.73, "acoustic_impedance_of_a_polycrystal_in_MRayl": 30.5, "Debye_temperature_from_the_elastic_constants_in_K": 246, "least_lattice_thermal_conductivity_at_300_K_by_Cahill's_model_in_W/(m_K)": 0.55, "lattice_thermal_conductivity_at_300_K_by_Slack's_formula_in_W/(m_K)": null}, "notes_on_the_results": {"notes": ["Sound, from the elastic constants by the DFT code's PBE+D3: in a polycrystal 3.83 km/s lengthwise and 2.11 in shear, from a bulk modulus of 69.5 GPa, a shear modulus of 35.5 GPa and a density of 7.97 g/cm³. Its acoustic impedance is 30.5 MRayl.", "The three waves' speeds in km/s are 4.22, 2.65 and 1.73 along a; 3.33, 2.04 and 2.04 along c. Over all directions they range from 1.73 to 4.36.", "Debye temperature: 246 K, from a mean speed of 2.31 km/s, which is over the single crystal's directions and weights the slowest waves most.", "Cahill's model gives 0.55 W/(m K) at 300 K for the conductivity that its lattice would have as a glass, which is roughly the least that it could have.", "In PBE+D3 it is a metal, whose electrons carry and scatter heat, so Slack's estimate is left out."], "on_the_method": {"caveats": ["D3's coefficients change steeply with this crystal's size, which may have given it a false cell, energy, modulus or magnetic order."]}}, "run_times": {"this_calculation": ["PBE+D3 relaxation in a fixed cell for the elastic constants, 4 runs (3 atoms, 5,415 k-points, 5 steps): 35 to 67 s each on 16 vCPUs, summing to 3.0 min."]}}